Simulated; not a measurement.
{"formula": "UH12C8O6", "space_group": "P-1", "property": "orbital make-up of the electronic states", "method": {"name": "r²SCAN+rVV10, with Löwdin's projections of the states", "program": "our DFT code", "known_error": "In our tests on 61 crystals, our DFT code and VASP agreed within 0.05 eV on a centre and 1 point on a share nine times in ten, but another choice of orbitals often changes a share by 10 to 60% of itself, and typically moves a centre by 0.1 eV, or by 0.3 for an early metal's d and 0.7 for a metal's p."}, "notes": ["Our DFT code projects the states on free atoms' orbitals, made orthogonal by Löwdin's method, and our own script averages over energy, so counts and shares are approximate.", "A shell's centre is the mean energy of the middle 80% of its filled states, over all its element's atoms, and its marks are the means around their 10% and 90% points. Its count includes its share of the bonds, so a formally empty shell has one too.", "What a shell has below the lowest energy that is counted, as in the 2s bands of N, O and F, is left out, so its count can be short.", "Energies are from the valence-band top, and states are counted down to −12 eV. A shell may have gaps between its marks, so its centre is a mean and needn't be a level. Weight in a distant band can pull a mark far out, and the centre too.", "In reality the 5f states of U are much changed by spin–orbit coupling and by correlation, which are left out, so their figures are only a rough guide.", "The shares of the highest filled and the lowest empty state are means over any states that are degenerate with them. Those within 0.3 eV can differ, since a flatter band nearby can outweigh that state.", "The rest of the states lies in shells that aren't named, such as most elements' outer s, or in no orbital, as between the atoms. Most metals' empty p shells aren't projected on, so their neighbours' counts and shares take in part of that weight.", "The d shell of U is wide enough to take in part of the neighbours' states, so its weight in the filled states can be too high.", "The remaining notes are on the crystal's structure and ground state.", "The gap in r²SCAN+rVV10 is typically 20 to 30% too narrow, by our tests.", "With spin–orbit coupling a gap in r²SCAN+rVV10 is usually too narrow, so it needn't be nearer the real one than the gap without."], "values": {"filled_shells": {"U 6d": {"electrons_per_atom": 1.7, "centre_eV": -3.26, "lower_mark_eV": -6.3, "upper_mark_eV": -1.4}, "U 5f": {"electrons_per_atom": 2.6, "centre_eV": -1.44, "lower_mark_eV": -3.6, "upper_mark_eV": -0.3}, "H 1s": {"electrons_per_atom": 0.7, "centre_eV": -3.47, "lower_mark_eV": -8.4, "upper_mark_eV": -0.8}, "C 2p": {"electrons_per_atom": 2.8, "centre_eV": -3.51, "lower_mark_eV": -7.3, "upper_mark_eV": -0.8}, "O 2p": {"electrons_per_atom": 4.5, "centre_eV": -2.55, "lower_mark_eV": -6.3, "upper_mark_eV": -0.4}}, "shares_within_0.3_eV_of_the_valence_band_top_percent": {"O 2p": 63, "C 2p": 18, "U 5f": 12, "H 1s": 2, "the rest": 5}, "shares_within_0.3_eV_of_the_conduction_band_bottom_percent": {"U 5f": 97, "O 2p": 2, "the rest": 1}, "shares_of_the_highest_filled_state_percent": {"O 2p": 60, "C 2p": 27, "U 5f": 8, "H 1s": 1, "the rest": 5}, "shares_of_the_lowest_empty_state_percent": {"U 5f": 99}}, "structure": {"cell": {"a": 4.365, "b": 5.372, "c": 10.487, "alpha": 80.05, "beta": 80.95, "gamma": 85.37}, "sites": [["U", "1a", 0, 0, 0], ["H", "2i", 0.1954, 0.7815, 0.6845], ["H", "2i", 0.2144, 0.5681, 0.3398], ["H", "2i", 0.213, 0.1805, 0.5163], ["H", "2i", 0.2975, 0.5913, 0.5626], ["H", "2i", 0.3056, -0.0017, 0.3908], ["H", "2i", 0.3145, 0.3812, 0.2198], ["C", "2i", 0.3932, 0.6966, 0.6264], ["C", "2i", 0.4092, 0.096, 0.456], ["C", "2i", 0.416, 0.4822, 0.2838], ["C", "2i", 0.4157, 0.3063, 0.8027], ["O", "2i", 0.0502, 0.738, 0.9161], ["O", "2i", 0.149, 0.2553, 0.7877], ["O", "2i", 0.4654, 0.8295, 0.1016]], "relaxed_in": "r²SCAN+rVV10", "starting_structure": "a measured one from the Crystallography Open Database"}, "ground_state": {"method": "r²SCAN+rVV10", "program": "our DFT code", "energy_above_hull_meV_per_atom": 107, "magnetic_order": "none"}, "notes_on_the_results": {"notes": ["The remaining notes are on the crystal's structure and ground state.", "Its volume ends 6% smaller than in the measured structure from which it began. The calculation leaves out thermal and zero-point expansion."]}, "run_times": {"this_property": ["Our DFT code, r²SCAN+rVV10 single point with density of states (27 atoms, 90 k-points, 858-point k-mesh for the density of states): 45 s on 16 vCPUs (AMD EPYC)."]}}